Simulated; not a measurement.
{"formula": "Cs2NpTa3O12", "space_group": "R-3m", "property": "Bader charges", "method": {"name": "r²SCAN, with Bader's analysis of the density", "program": "our DFT code", "known_error": "In our tests on over 100 crystals, our DFT code's and VASP's mean charges of an element differed by 0.01 e in the median, and by about 0.3 e at most, in perchlorates, where our DFT code's match a calculation with all the electrons."}, "notes": ["Sites are numbered by element in the order of the structure's list, and are given only where an element's atoms differ by 0.05 e or more.", "A Bader charge is not an oxidation state: in a salt it's usually smaller, and in an alloy it also counts how the atoms share the space.", "Our own script averages the atoms' charges, and gives any maximum of the density on a bond between two like atoms of a non-metal or metalloid to those atoms.", "The values leave out spin–orbit coupling.", "The remaining notes are on the crystal's structure and ground state.", "Where empty 5f levels set the gap, that in r²SCAN can be far narrower than a hybrid functional's, and we haven't tested it against measurement.", "With spin–orbit coupling a gap in r²SCAN is usually too narrow, so it needn't be nearer the real one than the gap without."], "values": {"mean_charges_e": {"Cs": 0.92, "Np": 2.99, "Ta": 3.06, "O": -1.17}, "charges_of_unlike_sites_e": {"O1": -1.25, "O2": -1.08}, "mean_basin_volumes_Å3": {"Cs": 37.9, "Np": 13.1, "Ta": 9.0, "O": 15.2}}, "structure": {"cell": {"a": 7.413, "c": 18.787}, "sites": [["Cs", "6c", 0, 0, 0.3859], ["Np", "3a", 0, 0, 0], ["Ta", "9d", 0.5, 0, 0.5], ["O", "18h", 0.1244, 0.8756, 0.1847], ["O", "18h", 0.1271, 0.8729, 0.9378]], "relaxed_in": "r²SCAN", "starting_structure": "a calculated one from the Alexandria database"}, "ground_state": {"method": "r²SCAN", "program": "our DFT code", "energy_above_hull_meV_per_atom": 12, "magnetic_order": "none"}, "run_times": {"this_property": ["Our DFT code, r²SCAN single point with Bader charges (18 atoms, 5×5×5 k-mesh): 47 s on 4 vCPUs (Intel Xeon)."]}}